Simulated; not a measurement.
{"formula": "MgSeO4", "space_group": "Pnma", "property": "point defect", "of": {"defect": "F on O's site", "site": ["O", "8d", 0.1247, 0.0467, 0.3281]}, "method": {"name": "r²SCAN supercell at one k-point, searched from several starting structures in PBEsol, corrected for its size, and set against HSE06's band edges", "program": "VASP 6.6.1, with our DFT code for the band edges and the permittivity, and pydefect 0.10.1 for the correction"}, "notes": ["The remaining notes are on the crystal's structure and ground state.", "The gap in r²SCAN is typically 20 to 30% too narrow, by our tests."], "caution": "Some of these results are doubtful; see the notes after them.", "structure": {"cell": {"a": 9.035, "b": 6.712, "c": 4.918}, "sites": [["Mg", "4a", 0, 0, 0], ["Se", "4c", 0.1808, 0.25, 0.4756], ["O", "4c", 0.1219, 0.25, 0.7941], ["O", "4c", 0.3644, 0.25, 0.4444], ["O", "8d", 0.1247, 0.0467, 0.3281]], "relaxed_in": "r²SCAN", "starting_structure": "a calculated one from the Materials Project"}, "values": {"host_band_gap_eV": 5.63, "stable_charges": [1, -1], "transition_levels": [{"charges": "+1/-1", "above_valence_band_eV": 2.79, "below_conduction_band_eV": 2.83}], "formation_energy_with_fermi_level_at_valence_band_top_eV": {"+1": -0.77, "0": 2.17, "-1": 4.81}, "formation_energy_with_fermi_level_in_mid_gap_eV": 2.0, "growth_for_these_energies": {"chemical_potentials_from_elements_at_0_K_eV": {"F": -2.78, "O": -0.44}, "in_equilibrium_with": ["solid MgSeO₃ (structure by analogy)", "solid MgSe₂O₅ from the Materials Project", "solid Mg₂(SeO₃)F₂ (structure by analogy)"]}, "capture_of_a_carrier": {"charge_before": 0, "captures": "hole", "zero_phonon_line_eV": 2.94, "relaxation_energy_eV": 1.94, "mean_phonon_energy_meV": 45, "huang_rhys_factor": 42.8, "classical_barrier_to_nonradiative_capture_eV": 0.13, "emission_peak_if_radiative_eV": 1.01, "emission_width_at_300_K_eV": 0.83}}, "ground_state": {"method": "r²SCAN", "program": "our DFT code", "energy_above_hull_meV_per_atom": 0, "magnetic_order": "none"}, "notes_on_the_results": {"notes": ["Charges from +1 to −1 were calculated, in a supercell of 96 atoms whose images lie 11.3 Å apart. There, at one mean-value k-point, away from Γ, VASP relaxed 14 defect structures with PBEsol, and then, with r²SCAN, the best at each charge that the defect held. A relaxation stops, often at its first step in the second functional, once it is predicted to gain under 4 meV more in the first or 8 meV in the second, and that gain is counted. One that runs out of steps may have up to 50 meV left. The size correction (after Kumagai and Oba) uses a static permittivity of 7.2 to 8.5 by axis. Of three sites it is on the one that is lowest at a charge of +1, by 0.03 and 0.18 eV in PBEsol. Its other charges were started only there, and on another site its levels may differ.", "Aligned by the mean electrostatic potential, HSE06's valence-band top lies 0.87 eV below r²SCAN's, and its conduction-band bottom 0.48 eV above r²SCAN's, whose gap is 4.27 eV with the supercell's settings. Unless it is said below, a deep level stays put while those edges move, so its depth changes by that edge's shift.", "The level (+1/−1) takes more than one electron at once (negative U), and there the charge 0 lies 0.15 eV higher.", "At a charge of +1, it has 1 Se at 1.80 Å and 1 Mg at 2.11 Å, where O had 1 Se at 1.63 Å and 1 Mg at 1.99 Å. At a charge of −1, it has 2 Mg at 1.93 to 1.96 Å, where O had 1 Se at 1.63 Å and 1 Mg at 1.99 Å (of which 1 Se is now 3.08 Å away), and lies 0.7 Å off the site, and one Mg atom has moved 1.1 Å towards the defect's site.", "By these energies the crystal can't form from O₂ at 1000 K and 1 bar (−1.10 eV for O), so the growth that needs the least of that gas is taken, whether or not it is the best.", "At a charge of 0 the defect can capture a hole from the valence-band top, which frees 2.94 eV. The atoms then move, by 4.1 amu^½ Å in mass-weighted distance, and give 1.94 eV to phonons, so the emission peaks at 1.01 eV. Of that relaxation, 0.36 eV is the correction for the cell's size, mostly for the ions' polarisation beyond it. The motion and its forces are only those within the cell. By the forces that set off that motion, the phonons' mean energy is 45 meV, and so the Huang–Rhys factor is 43. That makes the band 0.70 eV wide at half its height in the cold, and 0.83 eV at 300 K. The two states' parabolas cross 0.13 eV up, which is the classical barrier to capture without light. Any error in HSE06's gap passes into these energies. This capture is at the level (+1/0), 2.94 eV above the valence-band top and 2.69 eV below the conduction-band bottom. That isn't among the levels above, since the state at a charge of 0 misses being stable by 0.15 eV where it comes nearest. In that state, with one unpaired electron and 95% of the atoms' spin on one Se, three O and one F, it has 1 Mg at 1.89 Å and 1 Se at 2.10 Å, where O had 1 Se at 1.63 Å and 1 Mg at 1.99 Å, and lies 0.4 Å off the site. Stiff modes rule the phonons' mean energy, so the Huang–Rhys factor is a lower bound. The hole is taken from its band's edge, though by this method it first traps itself in this crystal, by 0.91 eV, which would lower the zero-phonon line by as much. In our tests in GaN, this method's emission peaks were 0.15 to 0.9 eV too low.", "With the Fermi level less than 0.77 eV above the valence-band top, or less than 0.81 eV below the conduction-band bottom, its energy is below zero, so it would form until it had pushed the Fermi level back.", "Only the nearest neighbours are listed, so longer bonds may be left out. HSE06 often makes so wide a gap too narrow, by a few tenths of an eV or, in the widest, by over 2 eV, so levels may lie further from one edge or both than is given, and one just inside the true gap may be missed. The edges' error also passes into the formation energies of charged states, and of those with a shallow or localised carrier.", "Another form of this crystal is 2 meV per atom lower, so this one may be unstable to a distortion that this supercell can't hold."], "on_the_method": {"known_error": "Twenty donors' levels were 0.15 eV from measured ones on average, but the seven deeper than 0.1 eV were 0.4 off and the worst 1.4; formation energies were 0.5 eV off for Schottky and Frenkel pairs, nearly all in halides, and a like calculation of neutral oxygen vacancies was 0.8 eV off."}}, "run_times": {"this_property": ["Our DFT code, r²SCAN single point (24 atoms, 36 k-points): 13 s on 4 vCPUs (AMD EPYC).", "Our DFT code, HSE06 single point with band energies (24 atoms, 16 k-points, bands at 2 k-points): 80 s on 16 vCPUs (AMD EPYC).", "Our DFT code, r²SCAN single point with band energies (24 atoms, 90 k-points, bands at 4 k-points): 21 s on 4 vCPUs (AMD EPYC).", "Our DFT code, r²SCAN DFPT Γ-point phonons, permittivity and Born charges with their ground state (24 atoms, 36 k-points, further k-points of its own for the field's response): 57 s on 16 vCPUs (AMD EPYC).", "pydefect, finite-size charge corrections, 20 runs: 2 to 5 s each on 4 vCPUs (AMD EPYC), summing to 64 s.", "Its runs, timed or not, include those on the perfect crystal, and any on an element, but not those behind its hull of competing phases."]}}